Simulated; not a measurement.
{"formula": "BaTl2", "space_group": "P6_3/mmc", "property": "optical response and colour of a metal", "method": {"name": "r²SCAN", "program": "dft", "known_error": "In our tests on 21 metals, its reflectance near 633 nm missed the measured one by 4 percentage points in the median, but by 19 to 28 in copper, TiN and AuAl₂, and in an earlier test by 38 in VN."}, "notes": ["The spectrum is that of independent particles, without local fields or spin–orbit coupling. The free electrons' damping isn't calculated, but taken as 0.1 eV. The transitions between bands are smeared by 0.1 eV, and their lifetimes, which would smooth peaks and dips, are left out.", "A reflectance is a flat surface's at normal incidence, and the colour is that of its mirror reflection in daylight. They and ε are means over polarisations. The film is free-standing and has that mean ε, and the sunlight is AM1.5G. The sphere is far smaller than the wavelength, and a value for a range is a mean over photon energy. The dip is the lowest clear local minimum from 390 to 750 nm, and its place is only rough.", "The lowest plasmon is taken as the first energy at which ε₁ rises through zero with an ε₂ under 2, or under 5 if that zero is sharp. The strongest peak of energy loss can lie far higher. Over 8 eV ε₁ often grazes zero, so the plasmon can be many eV wide, and another zero could have counted. Its energy hasn't been tested against measurement."], "structure": {"cell": {"a": 5.288, "c": 8.579}, "sites": [["Ba", "2b", 0, 0, 0.25], ["Tl", "4f", "1/3", "2/3", 0.0463]], "relaxed_in": "r²SCAN", "starting_structure": "a calculated one from the Materials Project"}, "values": {"unscreened_plasma_energy_of_free_electrons_eV": 1.84, "least_unscreened_plasma_energy_over_polarisations_eV": 1.4, "polarisation_of_plasmon_and_onset": "across c", "lowest_plasmon_eV": 8.6, "interband_onset_eV": null, "reflectance_percent": {"450 nm": 54, "550 nm": 63, "633 nm": 68, "650 nm": 68}, "permittivity_at_633_nm": {"ε1": -12, "ε2": 24}, "dip_in_reflectance": {"wavelength_nm": 430, "reflectance_percent": 52}, "interband_ε2": {"0.5 eV": 28, "0.75 eV": 26, "1 eV": 30, "1.25 eV": 41, "1.5 eV": 44, "2 eV": 22, "3 eV": 13, "5 eV": 3.9}, "plasmonic_quality_−ε1/ε2_at_633_nm": 0.5, "colour_CIELAB": {"L*": 84, "a*": 1, "b*": 9, "C*": 9}, "sunlight_absorbed_by_an_opaque_piece_percent": 39, "daylight_through_a_10_nm_film_percent": 26, "width_of_hyperbolic_range_eV": 0.0, "absorption_of_a_small_sphere_in_water_um2_per_um3": {"400 to 700 nm": 19, "700 to 1350 nm": 2.9}, "mean_interband_ε2_from_800_to_2500_nm": 34}, "ground_state": {"method": "r²SCAN", "program": "dft", "energy_above_hull_meV_per_atom": 0, "magnetic_order": "none"}, "notes_on_the_results": {"notes": ["The free electrons' plasma energy is 1.84 eV (2.0 across c and 1.4 along c). The plasmon is given for light polarised across c, where the crystal conducts best. That polarisation's ε₁ first rises through zero at 0.34 eV, but with an ε₂ of 33 that is too damped to count as a plasmon. The lowest zero that is sharp, or has little loss, is the plasmon at 8.60 eV. By axis, the lowest plasmons are: none under 8 eV (a zero at 0.34 eV is too damped) across c and 7.67 eV (a zero at 0.14 eV is too damped) along c.", "Up to 8 eV, the mean ε₂ of the transitions between bands has a local peak of 44 at 1.4 eV. For light polarised across c, the ε₂ of the transitions between bands is already over 1 at 0.3 eV, the lowest energy that is looked at, so no onset is given. A clear window, in which it stays under 1 just above the plasmon, is looked for only where the plasmon lies under 5 eV.", "At 633 nm, by axis, ε is −8.4 + 26i across c and −19 + 19i along c. Depending on the polarisation, it reflects 64% across c and 75% along c, a contrast of 10 points by the unrounded values.", "The absorption of a small sphere of it in water has no strong, clear peak between 0.5 and 5 eV, but rises to 123 μm² per μm³ by 5 eV. The sphere's plasmon needs ε₁ near −3.5 and a small ε₂.", "From 7.67 eV to 7.97 eV, ε₁ is negative for one polarisation and positive for another, and that is the widest of several such stretches. But to count as hyperbolic it has to be larger in size than ε₂ in both, and no such range is 0.05 eV wide. Within that stretch it comes nearest at 7.80 eV, where ε is −0.95 + 1.1i across c and 0.21 + 1.8i along c.", "The remaining notes are on the crystal's structure and ground state.", "Spin–orbit coupling takes the ground state's density of states at the Fermi level from 0.12 to 0.09 per eV per atom."]}, "run_times": {"this_property": ["r²SCAN single point with independent-particle optics (6 atoms, 320 k-points, 66 empty bands): 7.7 min on 4 vCPUs (AMD EPYC)."]}}